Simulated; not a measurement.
{"what": "Modifying a surface, as before an etch: added H, on bare GaN(10-10)", "coverage": "12 H atoms in the cell, which is 12.2 per nm², or 2 for each (1×1) cell of the unreconstructed face", "series": "The coverage changes, through 2, 4, 6, 8, 12 and 18 in the cell.", "method": "Plane-wave PAW DFT in our DFT code, with a smooth cutoff centred on 570 eV, a Γ-centred 2×2 mesh, a dipole correction, and Gaussian smearing of 0.02 eV, extrapolated to zero. Slabs and gases were relaxed in r²SCAN+rVV10. RPBE, rev-vdW-DF2 and HSE06 are single points on the r²SCAN+rVV10 structures and lattice, and of those only rev-vdW-DF2 has dispersion. The cell keeps the untreated lattice, so a modified layer can be strained. Energies have no zero-point, thermal or spin–orbit terms, and none is a barrier. Each slab's energy had a search for lower electronic states, spin-polarised ones included (a lighter one in HSE06). Each gas is the lowest of a few shapes, in each functional's own lowest spin, which needn't be the measured ground state.", "starting_surface": "Ga₄₈N₄₈, over 98.6 Å². The slab was cut from the bulk crystal, with 4 bilayers and a bare, relaxed back. The lowest 2 are held.", "search": "Basin hopping with short anneals, on the learned potentials PET-MAD-XS and PET-MAD-S (1.6), which have no spin, tried 18,871 structures, with the added atoms on the surface, in its bonds and beneath it. The lowest structures on like materials, at a lower coverage (repeated at other sites), at a neighbouring coverage (after a further search) and with other added elements were also tried here, first on a learned potential. The surface's own atoms could move, but none was added or lost. A structure didn't count if a molecule had come off (but for a hydride that hydrogen bonds hold), if two like added atoms had bonded, if one lay among the held atoms, or if it stood over 6 Å above the starting top. DFT calculated 16 of them and relaxed 2, with PET-MAD-S choosing the optimiser's steps. DFT ranked them without spin, apart from the few that had a search for lower states, and then tried 2 of the others again with spin. The lowest in this cell needn't be the real surface's form, nor one that it can reach.", "known_errors": "This surface's values haven't been checked against measurements. On elemental metals, r²SCAN+rVV10 overbound 14 measured adatoms by a mean 12% of their bonds (0.41 eV), and RPBE erred by 5%. Against nine measured enthalpies of reactions among main-group gases, the bare electronic energies were off by a mean 2% (0.16 eV) in r²SCAN+rVV10, 8% in RPBE, 5% in rev-vdW-DF2 and 2% in HSE06. Against four of tungsten's fluorides, which also lack spin–orbit coupling, r²SCAN+rVV10 overbound by a mean 7% (0.9 eV). Removal energies haven't been checked against measurements, and aren't etch rates. They can jump by several eV between coverages, with how well the hole heals. Of about 1,600 whose remaining atoms another calculation also reached, a fifth were over 10% lower with the rest in its lowest known form. RPBE's removal energies can be far below the others'. In one test each on Si, TiN and HfO₂, relaxing the slabs in RPBE at its own volume raised them by 1, 5 and 19% (up to 0.65 eV), which closed under a fifth of that difference. A second search, twice as hard and from another seed, ended over 0.05 eV a cell above or below the first in 3 of 78 plain overlayers, and in 33 of 76 rebuilt layers. Those 33 differed by a median 3% of the mean reaction energy (0.04 eV), and four by over 10%. On the same structures and one k-point, VASP differed from our DFT code by a mean 0.7% in both 173 reaction energies (0.01 eV) and 100 removal energies (0.03 eV).", "lowest_structure_in_r²SCAN+rVV10": "The added atoms lie on the surface, and break none of its back bonds.", "reaction_energies_eV (negative is downhill)": [{"reaction": "1/2 H₂(g) → H(surface)", "mean_from_the_starting_surface": {"r²SCAN+rVV10": -0.95, "RPBE": -0.76, "rev-vdW-DF2": -0.86, "HSE06": -0.94}, "methods_on_its_sign": "they agree", "mean_from_8_to_12_in_the_cell": {"r²SCAN+rVV10": -0.89, "RPBE": -0.7, "rev-vdW-DF2": -0.8, "HSE06": -0.88}}, {"reaction": "H(g) → H(surface)", "mean_from_the_starting_surface": {"r²SCAN+rVV10": -3.28, "RPBE": -3.05, "rev-vdW-DF2": -3.29, "HSE06": -3.21}, "methods_on_its_sign": "they agree"}], "taking_off_an_atom": {"about": "The energy to take one atom of the surface into the gas, alone or with ligands from within 5 Å. PET-MAD-S ranked up to 12 unlike atoms that have enough within that reach, mostly with only their own and the nearest others, and DFT relaxed what the easiest of those left behind. That had no further search, so each value is an upper bound on its reaction's energy in this cell. A lone atom was taken from a modified site. Bonds and moves are net changes, since a like atom can drop into the hole. Only these products were tried.", "from_this_surface": [{"leaves_as": "NH₃(g)", "its_unpaired_electrons_in_r²SCAN+rVV10": 0, "energy_eV": {"r²SCAN+rVV10": 3.99, "RPBE": 2.47, "rev-vdW-DF2": 3.24, "HSE06": 3.58}, "methods_on_the_sign": "they agree", "bonds_cut": {"Ga–N": 3, "Ga–H": 2}, "net_bonds_gained_by_the_rest": {"Ga–Ga": 1}, "its_ligands": "It had 1 of its 3 ligands, and took 2 from other atoms.", "atoms_tried": 2, "largest_move_of_the_rest_Å": 0.44}]}, "the_modified_layer": {"about": "All in r²SCAN+rVV10, as means over each group. For the surface's own atoms, two numbers are the values before and after the modification. Bonds are judged by distance. A back bond joins two of the starting surface's atoms, other than H and terminal groups, and counts as broken once it's 25% longer or another atom has gone into it. ICOHP (more negative for a stronger covalent bond, and not a bond energy) and the bond order ICOBI come from our DFT code's own, still provisional projection, and compare only between bonds of the same elements. Bader's charges are left out where their basins are in doubt. Löwdin's depend on the projection, and show only trends.", "added_atoms": [{"atoms": "6 H, bonded to 1 Ga", "height_over_those_Å": 1.49, "Bader_charge_e": -0.41, "Löwdin_charge_e": -0.13, "H–Ga": {"length_Å": 1.559, "ICOHP_eV": -6.08, "ICOBI": 0.87}}, {"atoms": "6 H, bonded to 1 N", "height_over_those_Å": 0.96, "Bader_charge_e": 0.37, "Löwdin_charge_e": 0.32, "H–N": {"length_Å": 1.021, "ICOHP_eV": -8.74, "ICOBI": 0.86}}], "lowest_and_highest_added_atom_over_the_starting_top_Å": [0.91, 1.58], "mean_distance_to_the_nearest_like_added_atom_Å": {"H": 2.47}, "the_surface's_atoms": [{"atoms": "6 Ga, bonded to 1 H of the added atoms", "rise_Å": 0.34, "Bader_charge_e": [1.55, 1.51], "change_of_Löwdin_charge_e": -0.23, "back_bonds_an_atom": {"before": 3.0, "kept": 3.0}, "kept_back_bonds": {"to": "N", "length_Å": [1.867, 1.964], "ICOHP_eV": [-6.69, -5.24], "ICOBI": [0.85, 0.655]}}, {"atoms": "6 N, bonded to 1 H of the added atoms", "rise_Å": -0.04, "Bader_charge_e": [-1.59, -1.49], "change_of_Löwdin_charge_e": 0.04, "back_bonds_an_atom": {"before": 3.0, "kept": 3.0}, "kept_back_bonds": {"to": "Ga", "length_Å": [1.858, 1.953], "ICOHP_eV": [-7.05, -5.49], "ICOBI": [0.867, 0.648]}}], "broken_back_bonds_in_the_cell": 0}, "levels_eV": {"about": "The edges are the highest filled and lowest empty levels on the mesh, from the vacuum over the top face. The whole slab's are often states of its untreated back, so the upper half's take only levels with a third or more of their weight above about the starting slab's middle, and can jump by 1 eV or more as a level crosses that share. They are a thin slab's, which may be surface states, and aren't the bulk's ionisation energy or electron affinity.", "edges": {"r²SCAN+rVV10": {"before": {"whole_slab": [-5.87, -3.91], "upper_half": [-5.87, -3.91]}, "after": {"whole_slab": [-5.82, -3.57], "upper_half": [-6.13, -2.26]}}, "HSE06": {"before": {"whole_slab": [-6.27, -3.46], "upper_half": [-6.27, -3.46]}, "after": {"whole_slab": [-6.36, -3.27], "upper_half": [-6.67, -1.92]}}}, "rise_of_the_vacuum_level_over_the_held_atoms'_potential": {"r²SCAN+rVV10": -0.1, "RPBE": 0.0, "rev-vdW-DF2": -0.19, "HSE06": 0.04}}, "other_structures": {"others_that_r²SCAN+rVV10_relaxed_to_within_0.01_to_0.2_eV_a_cell": 0, "some_with_other_sites_or_bonds (which needn't be the next lowest)": [{"r²SCAN+rVV10_energy_above_this_one_eV_a_cell": 1.43, "added_atoms": "6 H bonded to 1 Ga; 6 H bonded to 1 N. Broken bonds of the surface's own: 2. New ones: 2."}]}, "structure": {"about": "Relaxed in r²SCAN+rVV10, in Cartesian Å, and without its 48 deepest atoms.", "cell": [[10.845, 0.0, 0.0], [-4.937, 9.095, 0.0], [0.0, 0.0, 29.0]], "added": ["H 0.73 8.65 12.71", "H 3.19 4.10 12.71", "H 0.40 2.59 12.71", "H 8.46 1.07 12.71", "H -2.07 7.14 12.71", "H 5.99 5.62 12.71", "H -0.93 5.04 12.05", "H 4.33 2.01 12.05", "H 4.66 8.07 12.05", "H 7.12 3.52 12.05", "H 1.54 0.49 12.05", "H 1.86 6.56 12.05"], "others": ["Ga 2.98 4.51 11.22", "Ga 0.51 9.06 11.22", "Ga 8.24 1.48 11.22", "Ga -2.29 7.54 11.22", "Ga 0.18 2.99 11.22", "Ga 5.77 6.02 11.22", "N 4.50 1.69 11.09", "N -0.76 4.72 11.09", "N 2.04 6.24 11.09", "N 7.30 3.21 11.09", "N 1.71 0.18 11.09", "N 4.83 7.76 11.09", "N -3.40 6.27 10.23", "N -0.94 1.72 10.23", "N 1.86 3.24 10.23", "N -0.61 7.79 10.23", "N 7.12 0.21 10.23", "N 4.65 4.75 10.23", "Ga -2.48 4.57 10.21", "Ga 5.57 3.06 10.21", "Ga -0.01 0.03 10.21", "Ga 2.78 1.54 10.21", "Ga 0.31 6.09 10.21", "Ga 3.10 7.60 10.21", "Ga -1.24 2.28 8.40", "Ga 1.56 3.79 8.40", "Ga -0.91 8.34 8.40", "Ga 6.82 0.76 8.40", "Ga 4.35 5.31 8.40", "Ga -3.71 6.83 8.40", "N -2.17 3.99 8.40", "N 5.88 2.48 8.40", "N -4.64 8.54 8.40", "N 0.62 5.51 8.40", "N 3.42 7.03 8.40", "N 3.09 0.96 8.40", "Ga 6.97 3.80 7.49", "Ga 1.39 0.77 7.49", "Ga -1.08 5.32 7.49", "Ga 1.71 6.84 7.49", "Ga 4.18 2.29 7.49", "Ga 4.50 8.35 7.49", "N 6.04 5.51 7.48", "N 8.51 0.97 7.48", "N 0.46 2.48 7.48", "N -2.01 7.03 7.48", "N 0.78 8.55 7.48", "N 3.25 4.00 7.48"]}, "beyond_DFT": {"method": "The RPA is exact exchange and the random-phase approximation's correlation on PBEsol's orbitals, in our DFT code, as single points without spin on the r²SCAN+rVV10 structures, and rSE adds renormalised single excitations. The slabs have one shifted k-point, or 2×2 where that needed a large correction, and 10 Å or more of vacuum, and the response a cutoff of 200 eV, with our DFT code's own corrections for the mesh and that cutoff. A 2×2 mesh moved three such energies by at most 2%, and six with large corrections by 1 to 22% (about 0.02 eV at most). 400 eV moved three on Si(100) by about 1%. These values haven't been checked against measurements.", "k_mesh": "1×1", "reaction": "1/2 H₂(g) → H(surface)", "mean_from_the_starting_surface_eV": {"RPA": -0.86, "RPA+rSE": -0.83}}, "run_times": ["r²SCAN+rVV10 relaxation of the starting surface in our DFT code, with other functionals' single points (96 atoms): 776 s on 16 vCPUs (AMD EPYC).", "r²SCAN+rVV10 relaxations of a gas in our DFT code, with other functionals' single points, 3 runs (1 to 4 atoms): 29 to 164 s each on 8 vCPUs (AMD EPYC).", "relaxations with the treatment undone, on the learned potential PET-MAD-S (1.6): 30 s on 16 vCPUs (Intel Xeon).", "HSE06 single points in our DFT code, from r²SCAN+rVV10's states, 2 runs (96 to 108 atoms): 29 to 59 s each on one H100.", "basin hopping on the learned potentials PET-MAD-XS and PET-MAD-S (1.6), 3 runs (108 atoms): 2,319 to 2,595 s each on 16 vCPUs (AMD EPYC, Intel Xeon).", "r²SCAN+rVV10 relaxations of a coverage's candidates in our DFT code, with other functionals' single points, 2 runs (108 atoms): 823 to 1,011 s each on 16 vCPUs (AMD EPYC, AMD EPYC 9755).", "relaxations with a learned potential, and not DFT, 4 runs (108 atoms): 1 s each on one shared H100.", "r²SCAN+rVV10 relaxations of the surfaces that products leave behind, in our DFT code, with other functionals' single points (104 atoms): 995 s on 16 vCPUs (Intel Xeon).", "the RPA on PBEsol's orbitals, in our DFT code, 3 runs (2 to 108 atoms): 11 to 41 s each on one H100."]}